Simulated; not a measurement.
{"formula": "Nb6FeNi", "space_group": "I4/mmm", "property": "magnetic ground state among collinear orders", "method": {"name": "r²SCAN", "program": "dft", "known_error": "On metals of V to Ni other than oxides and halides in our tests, it told rightly whether a magnet has a net moment or is an antiferromagnet in 82 of 96, made strong magnets' net moments 14% too large on average, and gave moments to 13 of 22 that have no magnetic order. Its competing phases and elements may have used any of our builds. Put on one zero, their energies agreed within 0.13 meV per atom in nine of ten, but about one magnetic run in fifty ended in another state."}, "notes": ["The moments are spins alone, and a site's is that within a sphere whose radius is about 0.4 of its atom's shortest bond.", "A label such as Nb1 counts that element's sites, in the structure's order.", "r²SCAN puts the magnetic metals Cr, Fe and Co too low in energy beside many of their compounds, so one that has been made can seem unstable, most of all where that element is among its competing phases.", "Plain r²SCAN's moments in the antiferromagnetic metals that we tested were about right where the measured ones are large, but 1 to 2 μB too high where those are about 2 μB or less. Plain r²SCAN also gives moments, small or large, to many metals that have no magnetic order."], "caution": "Some of these results are doubtful; see the notes after them.", "structure": {"cell": {"a": 4.599, "c": 12.369}, "sites": [["Nb", "4e", 0, 0, 0.2479], ["Nb", "8g", 0, 0.5, 0.119], ["Fe", "2a", 0, 0, 0], ["Ni", "2b", 0, 0, 0.5]], "relaxed_in": "r²SCAN", "starting_structure": "a calculated one from the Alexandria database"}, "values": {"magnetic_order": "antiferromagnetic", "kind_of_order_is_decided_in_this_method": true, "net_moment_μB_per_formula_unit": 0.0, "site_moments_μB": {"Nb1": [0.07, -0.07], "Nb2": [0.25, -0.25], "Fe": [2.33, -2.33], "Ni": [0.43, -0.43]}, "list_of_orders": [{"order": "the ground state's order (spins opposed in none of the Fe–Fe pairs at 4.59 Å and all at 6.99 Å)", "energy_meV_per_magnetic_atom": -56}, {"order": "parallel spins on Fe with Ni opposed", "energy_meV_per_magnetic_atom": 0}, {"order": "spins opposed in half of the Fe–Fe pairs at 4.59 Å and half at 6.99 Å", "energy_meV_per_magnetic_atom": 0.5}, {"order": "spins opposed in all of the Fe–Fe pairs at 4.59 Å and half at 6.99 Å", "energy_meV_per_magnetic_atom": 23}]}, "ground_state": {"method": "r²SCAN", "program": "dft", "energy_above_hull_meV_per_atom": 101}, "notes_on_the_results": {"notes": ["By their coarse meshes of k-points, the list's energies can be several meV off.", "Another structure of this formula, one built by analogy with a form of V₆FeNi, in space group Pm-3, lies 45 meV per atom below the crystal.", "Spins are parallel out to 6.50 Å, and opposed in all of the Fe–Fe pairs at 6.99 Å and in none at 9.20 Å. The spins form alternating (001) layers, 6.2 Å apart.", "This is the lowest state found from nine collinear starts. The list's distances and energies, per Fe, are from rougher runs with fewer k-points, on the structure relaxed from parallel spins. With the two compared states relaxed and with the full k-points, this state lies 52 meV per Fe below the state whose large Fe spins are parallel. The list leaves out the state without moments, which lies at +369."]}}